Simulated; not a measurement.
{"material": "amorphous Hf₆₀Si₂₁Al₁₉ oxide", "nominal_atomic_percent": {"Al": 6.54, "Hf": 20.65, "O": 65.58, "Si": 7.23}, "how_its_cells_were_made": "The learned potential PET-MAD-S 1.6 cooled 6 melts of about 99 atoms (starting temperature 4000 to 4400 K) at 88 to 96 K/ps, with its pressure corrected to DFT's, to 45% of their starting temperature, and then to 300 K in a few ps. VASP, in r²SCAN+rVV10 without spin, then relaxed each glass's atoms and volume at 0 K. Springs kept the hot anions from pairing. So fast a quench leaves more disorder than a real glass has, and the composition may really crystallise or unmix.", "cell": "Number 2 of 6. One cell's values scatter about the glass's.", "atoms_in_the_cell": {"Al": 6, "Hf": 20, "O": 63, "Si": 7}, "structure": {"method": "A learned potential's quench, last relaxed in r²SCAN+rVV10 by our DFT code.", "cubic_cell_side_angstrom": 10.486, "positions_angstrom": {"Al": [[0.14, 2.64, 3.89], [9.95, 5.7, 1.44], [1.46, 7.27, 1.79], [8.65, 1.75, 7.52], [2.05, 1.22, 9.22], [2.22, 2.99, 2.36]], "Hf": [[4.03, 5.38, 0.52], [2.6, 9.23, 0.12], [3.79, 8.2, 5.78], [7.64, 2.03, 4.24], [0.11, 7.68, 6.14], [6.71, 4.56, 9.05], [7.33, 7.5, 0.96], [2.39, 5.64, 4.13], [5.37, 4.62, 4.15], [9.81, 9.6, 9.03], [3.4, 4.96, 7.39], [8.84, 5.58, 4.12], [7.08, 9.69, 7.16], [4.66, 0.47, 2.92], [9.69, 2.21, 0.8], [1.09, 4.47, 9.86], [4.49, 7.71, 2.7], [8.85, 6.74, 8.69], [5.68, 2.18, 6.98], [5.44, 10.26, 10.1]], "O": [[7.0, 5.59, 4.49], [8.51, 6.3, 2.2], [5.58, 6.62, 1.32], [7.78, 2.93, 0.32], [0.75, 2.36, 9.77], [3.85, 6.89, 7.44], [10.13, 0.56, 7.21], [4.28, 9.31, 4.08], [1.59, 1.28, 5.42], [2.86, 9.78, 6.55], [8.85, 9.3, 2.8], [2.79, 1.73, 7.73], [3.87, 5.09, 2.7], [4.37, 9.48, 1.45], [0.5, 6.04, 2.89], [9.61, 3.06, 6.72], [3.1, 7.18, 0.89], [0.65, 2.07, 2.26], [0.64, 6.33, 0.33], [8.44, 1.35, 2.26], [5.23, 6.14, 9.29], [3.52, 2.0, 2.87], [8.97, 8.14, 10.19], [4.05, 8.71, 9.27], [6.26, 3.17, 5.28], [8.65, 8.46, 7.46], [7.43, 5.81, 7.7], [5.68, 1.37, 1.03], [9.13, 3.6, 3.79], [3.69, 4.53, 5.41], [1.97, 6.93, 5.72], [2.86, 5.18, 9.34], [3.37, 0.64, 10.26], [7.36, 2.88, 8.13], [0.35, 9.41, 5.29], [7.85, 5.85, 10.25], [7.37, 9.36, 5.23], [10.09, 4.13, 0.82], [1.51, 3.77, 3.87], [9.01, 7.55, 4.66], [4.55, 6.7, 4.52], [5.46, 3.91, 0.28], [6.41, 8.42, 9.31], [9.71, 1.29, 4.65], [2.4, 3.99, 0.93], [0.28, 7.7, 8.1], [1.46, 4.28, 7.38], [1.27, 10.11, 9.27], [6.41, 0.7, 3.65], [1.14, 8.91, 1.34], [7.46, 1.17, 6.26], [5.49, 8.41, 7.01], [4.32, 1.34, 5.68], [6.42, 3.35, 2.71], [2.51, 7.45, 3.23], [10.04, 5.56, 5.94], [7.11, 9.69, 0.92], [9.91, 4.95, 8.57], [8.22, 0.33, 8.63], [5.63, 0.51, 8.23], [9.54, 0.14, 0.43], [4.97, 3.84, 7.89], [6.69, 8.04, 3.02]], "Si": [[8.44, 10.33, 1.62], [7.91, 8.59, 3.96], [0.19, 0.46, 5.68], [5.06, 7.62, 8.51], [6.37, 2.84, 1.15], [10.36, 4.4, 7.08], [2.92, 0.9, 6.34]]}}, "density": {"method": "The volume that VASP's r²SCAN+rVV10 gave after the learned potential's quench.", "known_error": "It was 4% from the measured density (root mean square) in 45 oxide glasses and dense films.", "g_per_cm3": 7.11}, "thermal_conductivity": {"method": "Calculated by the harmonic theory of Allen and Feldman, in r²SCAN+rVV10 without spin, by our plane-wave PAW DFT code. That relaxed the cell's atoms again at its volume, to 0.003 eV/Å, and found its force constants by perturbation theory, at 500 eV and Γ. They were interpolated to 4×4×4 wavevectors, with the long-ranged forces of the Born charges. A mode's diffusivity sums its couplings to the others by the heat flux, and we gave that sum's delta function a Gaussian's standard deviation of 1.4 meV, which is four spacings of the lower half of the modes. The modes have Bose–Einstein statistics, and the structure is frozen at every temperature. Anharmonicity, the long free paths of sound waves, any electrons' heat and a film's interfaces are left out.", "known_error": "It usually reads low, and it failed its check on films. For about 55 bulk oxide glasses at room temperature, it gave a median 0.8 of the measured value, and 0.65 to 1.1 for eight in ten. About a quarter of those were measured as diffusivities, which we multiplied by our own heat capacities. For 19 oxide and nitride films the median was 0.8 too, but that range was 0.5 to 1.6, and it predicted the changes between one laboratory's films no better than assuming none. In–Zn and In–Ga–Zn oxides read 0.45 to 0.75, and no oxide of Hf or Zr could be checked. Other temperatures are nearly unchecked, and the cold values can be much lower still, as Si₃N₄'s was at 100 K.", "at_300_k_w_per_m_k": 0.745, "along_x_y_and_z_at_300_k_w_per_m_k": [0.758, 0.745, 0.731], "by_temperature_w_per_m_k": {"100 K": 0.359, "150 K": 0.497, "200 K": 0.604, "250 K": 0.684, "300 K": 0.745, "400 K": 0.824, "500 K": 0.87, "600 K": 0.898}}, "dielectric_response": {"method": "Perturbation theory in r²SCAN+rVV10 by our DFT code, on a shifted 2×2×2 mesh, with the ions' part from the harmonic modes at Γ. One soft mode can dominate that part in a cell.", "known_error": "These weren't themselves checked against measurements. In 356 oxide cells both constants were a median 2% above those of a method in VASP, whose static constant erred by about 25% against measured oxides. That one was 1.6 to 1.8 times too high for five of nine films with much La or Zr, and only 0.4 to 0.6 of the four highest measured constants, those of Nb₂O₅, SrTa₂O₆, LaLuO₃ and a bismuth borate.", "electronic_dielectric_constant": 3.69, "static_dielectric_constant": 14.6, "mean_born_charges_e": {"Al": 2.95, "Hf": 4.79, "O": -2.19, "Si": 3.55}}, "run_times": ["r²SCAN+rVV10 relaxation, perturbation theory with a field and Allen–Feldman sums in our DFT code (96 atoms): 662 s on 16 vCPUs (AMD EPYC)."]}